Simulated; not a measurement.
{"formula": "Nd2Rh2In", "space_group": "P4/mbm", "property": "plasma frequency and Fermi velocity", "method": {"name": "r²SCAN", "program": "Our DFT code and BoltzTraP2 26.3.1", "known_error": "In our tests on 28 metals, its plasma frequencies missed the measured ones by 13% in the median and were mostly too high, most of all in the magnets Fe and FeSn, at 1.7 and 2.6 times the measured."}, "notes": ["BoltzTraP2 interpolated the bands from 616 irreducible k-points. The sums over the Fermi surface are at 300 K, without spin–orbit coupling. The plasma frequency is Drude's, unscreened. All electrons are taken to have one mean free path λ, which isn't calculated. Correlations that make electrons heavier are left out.", "The remaining notes are on the crystal's structure and ground state.", "A real form can lie above another if it is made at high pressure or temperature. DFT can also misrank two forms, as r²SCAN puts rutile above anatase, and hcp Co above bcc.", "Nd is calculated as trivalent, with its 4f electrons held in the core, so their moment and levels are left out. Its PAW file is pslibrary's, regenerated with an added f projector that was set by agreement with VASP."], "caution": "The crystal's structure or ground state is in some doubt; see the notes after the results.", "values": {"plasma_frequency_eV": 3.13, "rms_fermi_velocity_1e5_m_per_s": 3.73, "resistivity_times_mean_free_path_1e-16_ohm_m2": 20.2, "lowest_plasma_frequency_eV": 2.55, "highest_plasma_frequency_eV": 4.05, "resistivity_times_mean_free_path_along_best_axis_1e-16_ohm_m2": 12.7, "resistivity_times_mean_free_path_along_worst_axis_1e-16_ohm_m2": 28.7}, "structure": {"cell": {"a": 7.533, "c": 3.979}, "sites": [["Nd", "4g", 0.1733, 0.6733, 0], ["Rh", "4h", 0.3702, 0.8702, 0.5], ["In", "2b", 0, 0, 0.5]], "relaxed_in": "r²SCAN", "starting_structure": "a calculated one from the Materials Project"}, "ground_state": {"method": "r²SCAN", "program": "our DFT code", "energy_above_hull_meV_per_atom": 25, "magnetic_order_without_4f_moments": "none"}, "notes_on_the_results": {"notes": ["The plasma frequency is 2.55 eV in the ab plane and 4.05 along c, with a root mean square of 3.13. On their own k-mesh, these sums have 0.61 states per eV and atom at the Fermi level.", "The resistivity times λ is 28.7 × 10⁻¹⁶ Ω m² in the ab plane and 12.7 along c, with a harmonic mean of 20.2.", "The remaining notes are on the crystal's structure and ground state.", "The crystal lies 25 meV per atom above another structure of this formula, one from Alexandria in space group Immm."]}, "run_times": {"this_property": ["Our DFT code, r²SCAN single point with band energies (10 atoms, 192 k-points, bands at 46 k-points): 18 s on 4 vCPUs (AMD EPYC).", "Our DFT code, r²SCAN single point with band energies, 6 runs (10 atoms, 192 k-points): from 11 s (bands at 105 k-points) to 23 s (bands at 320 k-points) on 16 vCPUs (AMD EPYC), summing to 99 s.", "BoltzTraP2, band interpolation and Boltzmann transport, 4 runs (10 atoms, 8 bands): from 4 s (46 irreducible k-points) to 7 s (616 irreducible k-points) on 4 vCPUs (AMD EPYC), summing to 22 s.", "Together these used 29 vCPU-minutes."]}}